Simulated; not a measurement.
{"formula": "Be3Al2Si6O18", "space_group": "P6/mcc", "property": "orbital make-up of the electronic states", "method": {"name": "r²SCAN, with Löwdin's projections of the states", "program": "our DFT code", "known_error": "In our tests on 61 crystals, our DFT code and VASP agreed within 0.05 eV on a centre and 1 point on a share nine times in ten, but another choice of orbitals often changes a share by 10 to 60% of itself, and typically moves a centre by 0.1 eV, or by 0.3 for an early metal's d and 0.7 for a metal's p."}, "notes": ["Our DFT code projects the states on free atoms' orbitals, made orthogonal by Löwdin's method, and our own script averages over energy, so counts and shares are approximate.", "A shell's centre is the mean energy of the middle 80% of its filled states, over all its element's atoms, and its marks are the means around their 10% and 90% points. Its count includes its share of the bonds, so a formally empty shell has one too.", "What a shell has below the lowest energy that is counted, as in the 2s bands of N, O and F, is left out, so its count can be short.", "Energies are from the valence-band top, and states are counted down to −12 eV. A shell may have gaps between its marks, so its centre is a mean and needn't be a level. Weight in a distant band can pull a mark far out, and the centre too.", "The shares of the highest filled and the lowest empty state are means over any states that are degenerate with them. Those within 0.3 eV can differ, since a flatter band nearby can outweigh that state.", "The remaining notes are on the crystal's structure and ground state.", "The gap in r²SCAN is typically 20 to 30% too narrow, by our tests."], "caution": "Some of these results are doubtful; see the notes after them.", "values": {"filled_shells": {"Al 3p": {"electrons_per_atom": 0.7, "centre_eV": -4.12, "lower_mark_eV": -6.4, "upper_mark_eV": -2.1}, "Si 3p": {"electrons_per_atom": 0.9, "centre_eV": -4.82, "lower_mark_eV": -7.0, "upper_mark_eV": -2.3}, "O 2p": {"electrons_per_atom": 5.2, "centre_eV": -3.01, "lower_mark_eV": -6.7, "upper_mark_eV": -0.8}}, "shares_within_0.3_eV_of_the_valence_band_top_percent": {"O 2p": 99, "the rest": 1}, "shares_within_0.3_eV_of_the_conduction_band_bottom_percent": {"Si 3p": 7, "Al 3p": 2, "O 2p": 1, "the rest": 90}, "shares_of_the_highest_filled_state_percent": {"O 2p": 99, "the rest": 1}, "shares_of_the_lowest_empty_state_percent": {"Si 3p": 4, "the rest": 96}}, "structure": {"cell": {"a": 9.215, "c": 9.212}, "sites": [["Be", "6f", 0.5, 0, 0.25], ["Al", "4c", "1/3", "2/3", 0.25], ["Si", "12l", 0.1157, 0.3881, 0], ["O", "12l", 0.0738, 0.7633, 0], ["O", "24m", 0.1453, 0.4991, 0.1454]], "relaxed_in": "r²SCAN", "starting_structure": "a measured one from the Crystallography Open Database"}, "ground_state": {"method": "r²SCAN", "program": "our DFT code", "energy_above_hull_meV_per_atom": 0, "magnetic_order": "none"}, "notes_on_the_results": {"notes": ["The rest of the states lies in shells that aren't named, such as most elements' outer s, or in no orbital, as between the atoms. At the conduction-band bottom it is so large that the named shells are a poor description."]}, "run_times": {"this_property": ["Our DFT code, r²SCAN single point with density of states (58 atoms, 48 k-points, 294-point k-mesh for the density of states): 53 s on 16 vCPUs (AMD EPYC)."]}}